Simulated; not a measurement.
{"formula": "Tl3Co2Cl8", "space_group": "C2/m", "property": "orbital make-up of the electronic states", "method": {"name": "r²SCAN+U+rVV10 (U = 2.3 eV on Co), with Löwdin's projections of the states", "program": "our DFT code", "known_error": "In our tests on eleven compounds of Cr to Ni, VASP's U, which acts on other orbitals than our DFT code's, gave the d states 1 to 9 points more of the valence edge, in one made the lowest empty state another band's, and moved the d states' centre up by up to 0.4 eV and the anion's p down by up to 0.6 in the five where those were compared, while another choice of orbitals often changes a share by 10 to 60% of itself."}, "notes": ["Our DFT code projects the states on free atoms' orbitals, made orthogonal by Löwdin's method, and our own script averages over energy, so counts and shares are approximate.", "A shell's centre is the mean energy of the middle 80% of its filled states, over all its element's atoms, and its marks are the means around their 10% and 90% points. Its count includes its share of the bonds, so a formally empty shell has one too.", "Energies are from the Fermi level, and states are counted down to −12 eV, or −17 for Tl 6s, Tl 6p and Cl 3p. A shell may have gaps between its marks, so its centre is a mean and needn't be a level. Weight in a distant band can pull a mark far out, and the centre too.", "The U lowers the filled states of the shell that it acts on and raises the empty ones, so these figures depend on its size.", "Densities of states are of both spins, and are converged to about 5%, except beside narrow peaks and in dips. Those at the Fermi level are averaged over about 0.1 eV, so beside a steep edge they take in its tail.", "The rest of the states lies in shells that aren't named, such as most elements' outer s, or in no orbital, as between the atoms. Most metals' empty p shells aren't projected on, so their neighbours' counts and shares take in part of that weight.", "These states are calculated without spin–orbit coupling, which would split Tl 6p.", "The remaining notes are on the crystal's structure and ground state.", "r²SCAN+U+rVV10 can choose the wrong magnetic order, or give one to a crystal that really has none.", "With a U, an order of the d orbitals can distort a crystal far more than it really does."], "caution": "The crystal's structure or ground state is in some doubt; see the notes after the results.", "structure": {"cell": {"a": 12.123, "b": 7.029, "c": 9.646, "beta": 119.06}, "sites": [["Tl", "2a", 0, 0, 0], ["Tl", "4i", 0.2219, 0, 0.6122], ["Co", "4i", 0.403, 0, 0.2116], ["Cl", "4i", 0.2741, 0, 0.3143], ["Cl", "4i", 0.2767, 0, 0.9506], ["Cl", "8j", 0.0306, 0.2482, 0.2962]], "relaxed_in": "r²SCAN+U+rVV10 (U = 2.3 eV on Co)", "starting_structure": "a calculated one from the Alexandria database"}, "values": {"filled_shells": {"Tl 6s": {"electrons_per_atom": 1.9, "centre_eV": -3.07, "lower_mark_eV": -4.8, "upper_mark_eV": -0.5}, "Tl 6p": {"electrons_per_atom": 0.7, "centre_eV": null, "lower_mark_eV": null, "upper_mark_eV": -1.1}, "Co 3d": {"electrons_per_atom": 7.2, "centre_eV": -3.45, "lower_mark_eV": -5.3, "upper_mark_eV": -0.6}, "Cl 3p": {"electrons_per_atom": 5.5, "centre_eV": -1.98, "lower_mark_eV": -4.1, "upper_mark_eV": -0.7}}, "states_at_the_fermi_level_per_eV_per_atom": 0.37, "mean_states_per_eV_per_atom_in_ranges_from_the_fermi_level": {"−1.5 to 0 eV": 1.19, "−0.3 to 0 eV": 0.45, "0 to 0.3 eV": 0.26, "0 to 1.5 eV": 0.051}, "shares_at_the_fermi_level_percent": {"Cl 3p": 46, "Co 3d": 40, "Tl 6s": 11, "Tl 6p": 2, "the rest": 1}, "states_at_the_fermi_level_per_eV_per_atom_of_its_element": {"Tl 6s": 0.17, "Tl 6p": 0.032, "Co 3d": 0.98, "Cl 3p": 0.28}}, "ground_state": {"method": "r²SCAN+U+rVV10", "program": "our DFT code", "energy_above_hull_meV_per_atom": 105, "magnetic_order": "antiferromagnetic"}, "notes_on_the_results": {"notes": ["Part of Tl 6p lies far down, among the s bands, which pull its lower mark down to −14.6 eV, and can pull its centre too, which comes out at −5.17 eV, so neither is given as a value.", "Within 1.5 eV of the Fermi level the density of states, per eV and atom and averaged over about 0.1 eV, is highest (1.78) at −1.10 eV. Within 1.5 eV of the Fermi level it is lowest (0.000) at the upper end of that range.", "The remaining notes are on the crystal's structure and ground state.", "The crystal's relaxation began in space group R-3m with 13 atoms in the primitive cell, and didn't keep that symmetry.", "The electrons with a U may settle in several states, and this is the lowest that a search found in this cell.", "The ground state's Fermi level lies about 0.2 eV below a gap of about 2.7 eV, with 2 holes between them for every 26 atoms.", "The crystal comes out as a metal with its U, which suits insulators: a U favours moments, and an order of charges or orbitals that would open a gap can be missed."]}, "run_times": {"this_property": ["Our DFT code, r²SCAN+U+rVV10 single point with density of states (26 atoms, 108 k-points, 484-point k-mesh for the density of states, spin-polarised): 3.2 min on 16 vCPUs (Intel Xeon)."]}}